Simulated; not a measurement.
{"formula": "LaRu2Al2B", "space_group": "P4/mmm", "property": "vacancy", "of": {"defect": "La vacancy", "charge": 0}, "method": {"name": "r²SCAN supercell, relaxed in a fixed cell", "program": "dft", "known_error": "In 25 pure metals the vacancy's energy was 0.3 eV from the measured one on average and up to 1.1 eV off; no alloy or metallic compound was checked, and of magnetic compounds only two oxides, whose O vacancies were 0.3 and 0.9 eV too high."}, "notes": ["It is in a supercell of 48 atoms that repeats every 10.2 Å.", "In the compound the chemical potential of La is at most its element's, and wherever it is lower, the vacancy costs less by as much."], "structure": {"cell": {"a": 4.213, "c": 5.68}, "sites": [["La", "1a", 0, 0, 0], ["Ru", "2e", 0, 0.5, 0.5], ["Al", "2h", 0.5, 0.5, 0.2498], ["B", "1b", 0, 0, 0.5]], "relaxed_in": "r²SCAN", "starting_structure": "a measured one from the Crystallography Open Database"}, "values": {"formation_energy_with_its_atom_put_in_its_element_eV": 4.19, "the_same_with_no_atom_moved_eV": 4.59, "element_as": "double hcp La (space group P6_3/mmc)", "change_of_net_moment_muB": 0.0}, "ground_state": {"method": "r²SCAN", "program": "dft", "energy_above_hull_meV_per_atom": 0, "magnetic_order": "none"}, "notes_on_the_results": {"notes": ["Relaxing moves the nearest atoms: 2 B by 0.24 Å inwards; 8 Al by 0.06 Å inwards.", "A learned potential (PET-OMat) gave DFT its first guess, and found no other low minimum by pushing the atoms around this vacancy."]}, "run_times": {"this_property": ["The learned potential PET-OMat, relaxations of a supercell with a vacancy (47 atoms, 1 defect position): 26 s on 16 vCPUs (AMD EPYC).", "r²SCAN relaxation in a fixed cell, 2 runs (3×3×3 k-mesh): 10 s (48 atoms, 4 steps) and 12 s (47 atoms, 5 steps) on 16 vCPUs (AMD EPYC).", "r²SCAN single point, 3 runs (47 atoms): from 12 s to 28 s (both of those: 3×3×3 k-mesh, spin-polarised) on 16 vCPUs, summing to 60 s.", "r²SCAN single point, 3 runs: from 8 s (6 atoms, 216 k-points) to 33 s (47 atoms, 3×3×3 k-mesh) on 4 vCPUs (Intel Xeon), summing to 60 s.", "Together these used 33 vCPU-minutes.", "Its runs, timed or not, include those on the perfect crystal, but not any shared ones behind its element's energy."]}}